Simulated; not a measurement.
{"material": "amorphous Sb₁₃Te₈₇", "family": "selector and phase-change alloys", "design": {"base": "Te", "second": "Sb", "second_percent": 13, "third": null, "third_percent": 0, "fourth": null, "fourth_percent": 0}, "nominal_atomic_percent": {"Sb": 13.0, "Te": 87.0}, "method": "One cell of this glass, which learned potentials quenched from the melt and DFT then relaxed. One cell's values scatter about the glass's. The melts were cooled under a load, which was chosen to bring six trial glasses near their measured densities. So fast a quench leaves more disorder than a real glass has, and the composition may really crystallise or unmix. VASP then calculated the cells in r²SCAN+rVV10 at one k-point, without spin. A cell counts as relaxed if no force is over 0.15 eV/Å. A learned potential proposes how the ions follow a strain or a field, and directions in which it slides are pinned. That can leave one cell's modulus a fifth too high. The moduli are Voigt's averages, an upper bound. Neighbours are counted within 0.4 Å of the sum of their covalent radii but not across four-membered rings, and their means are over the atoms. The mean bond length averages each kind of bond's median. The formation energy is from the elements' crystals and molecules, whose runs had their own cutoff and k-meshes, with no correction. The electrons' responses are plain r²SCAN's. The spectrum is of independent electrons on a finer mesh, with the empty bands raised by HSE06's shift. Tauc's line is fitted where α is 100,000 to 400,000 per cm. The index is at 1550 nm, from that spectrum alone. The index leaves out the defects' absorption, below the Tauc gap or under 0.25 eV in r²SCAN. A nearly gapless cell's index can be a fifth from the others'.", "check_against_measurements": {"summary": "Against measurements on chalcogenide films and glasses, this method's mean error, and its root-mean-square error in a change, were: density 3% low and 4% (32 cases, and 1 with no value); Young's modulus 14% low and 20% (32 cases); index 7% high and 11% (18 cases); dielectric constant κ 4% high and 24% (8 cases, and 2 with no value); Tauc gap 22% low and 29% (27 cases). Over amorphous materials of all sorts, they were 1% high and 2% for 50 bond lengths, and 1% high and 13% for 53 coordination numbers. Between like materials the Tauc gap did no better than predicting no change. There were too few cases to judge dielectric constant κ. No formation energy or thermal conductivity was compared.", "properties": {"density": {"bar": "met", "least_change_taken_as_resolved": "10%"}, "Young's modulus": {"bar": "missed, with an error in a change of 20%, against a bar of 13% and 44% for predicting no change", "least_change_taken_as_resolved": "22%"}, "refractive index": {"bar": "missed, with an error in a change of 11%, against a bar of 3.5% and 22% for predicting no change", "least_change_taken_as_resolved": "13%"}, "mean bond length": {"bar": "missed, with an error in a change of 2.7% among films, against a bar of 2% and 22% for predicting no change", "least_change_taken_as_resolved": "4%"}, "mean coordination number": {"bar": "missed, with an error in a change of 13% (15% among films), against a bar of 10% and 69% for predicting no change", "least_change_taken_as_resolved": "17%"}}, "failed": {"Tauc gap, between like materials": "an error in a change of 29%, against a bar of 9% and 24% for predicting no change"}}, "atoms_in_the_cell": {"Sb": 12, "Te": 85}, "density_g_per_cm3": 5.798, "youngs_modulus_gpa": 19.465, "mean_coordination": 2.433, "mean_bond_length_angstrom": 2.876, "formation_energy_ev_per_atom": 0.085, "bulk_modulus_gpa": 17.585, "shear_modulus_gpa": 7.398, "failures": [], "structure_from_the_learned_potential": {"cubic_cell_side_angstrom": 14.996, "positions_angstrom": {"Sb": [[1.482, 9.731, 14.475], [11.449, 2.873, 6.925], [7.987, 6.157, 2.501], [11.093, 13.662, 7.608], [14.107, 7.247, 2.014], [5.882, 9.668, 6.002], [9.729, 8.513, 5.59], [11.803, 11.002, 12.107], [3.515, 14.278, 0.277], [6.339, 8.832, 0.253], [13.978, 3.331, 2.704], [13.005, 6.551, 6.063]], "Te": [[12.206, 1.46, 1.043], [0.978, 1.938, 9.919], [13.781, 4.44, 7.686], [4.768, 14.119, 10.886], [7.338, 11.356, 13.184], [5.129, 5.223, 14.589], [4.841, 14.823, 7.123], [14.517, 12.114, 12.737], [8.7, 12.365, 4.649], [0.494, 13.596, 6.309], [1.85, 11.852, 1.408], [12.978, 3.954, 10.963], [2.019, 5.318, 0.015], [6.251, 3.532, 5.739], [3.713, 4.35, 4.946], [1.905, 8.111, 1.727], [7.562, 2.619, 11.91], [4.071, 13.621, 3.557], [12.596, 10.247, 5.655], [7.158, 7.194, 5.562], [2.124, 2.705, 7.536], [4.753, 2.815, 12.693], [13.721, 14.225, 14.638], [0.786, 7.729, 11.528], [1.19, 4.556, 10.947], [8.91, 9.801, 11.195], [13.311, 1.847, 12.753], [14.019, 11.976, 1.359], [1.865, 10.64, 10.06], [8.593, 7.622, 12.911], [10.758, 7.233, 7.857], [10.554, 11.68, 14.586], [3.854, 8.719, 13.323], [8.906, 10.738, 7.113], [14.049, 1.753, 5.235], [6.975, 13.608, 8.782], [12.934, 14.184, 4.572], [6.364, 14.812, 4.801], [3.431, 11.878, 8.15], [7.39, 14.842, 12.566], [14.676, 9.76, 3.812], [3.374, 8.421, 5.305], [5.753, 1.26, 0.126], [12.822, 8.613, 13.154], [13.463, 12.016, 8.447], [4.981, 10.626, 2.016], [0.323, 5.693, 4.038], [6.399, 6.426, 11.585], [9.645, 13.076, 10.031], [11.171, 11.568, 3.553], [14.687, 8.378, 7.462], [7.044, 6.741, 8.878], [11.045, 5.401, 14.646], [1.749, 1.462, 1.375], [5.727, 9.26, 8.805], [10.75, 8.898, 0.255], [1.804, 2.765, 13.819], [10.673, 5.266, 11.831], [2.029, 0.255, 4.441], [11.204, 0.353, 11.487], [9.454, 4.244, 8.596], [3.976, 4.73, 10.453], [9.881, 14.833, 13.935], [4.701, 11.308, 12.107], [8.22, 4.748, 14.97], [12.555, 0.86, 8.622], [14.977, 13.431, 10.327], [9.002, 0.782, 6.378], [4.73, 2.389, 8.496], [2.449, 14.584, 12.657], [5.226, 6.838, 2.025], [10.761, 0.658, 3.325], [8.6, 14.086, 2.146], [1.864, 11.087, 5.941], [8.134, 1.725, 8.922], [13.459, 7.993, 9.951], [4.44, 2.647, 2.188], [3.108, 6.216, 6.98], [14.087, 5.08, 14.983], [8.499, 9.296, 2.127], [6.238, 12.744, 0.704], [11.398, 4.151, 3.729], [11.202, 6.759, 2.893], [7.25, 3.348, 3.122], [3.057, 8.102, 9.686]]}}, "structure_relaxed_by_dft": {"cubic_cell_side_angstrom": 15.219, "positions_angstrom": {"Sb": [[1.402, 9.976, 14.911], [11.92, 2.734, 6.91], [8.224, 6.053, 2.408], [11.414, 13.837, 7.83], [14.47, 7.208, 2.291], [6.015, 9.76, 6.121], [9.981, 8.772, 5.754], [11.682, 11.063, 12.282], [3.494, 14.586, 0.212], [6.306, 9.02, 0.346], [13.891, 3.317, 2.833], [13.215, 6.652, 6.24]], "Te": [[12.368, 1.192, 1.173], [1.195, 1.954, 10.148], [13.949, 4.518, 7.925], [4.625, 14.321, 11.112], [7.251, 11.668, 13.687], [5.332, 5.226, 14.727], [5.054, 14.918, 7.184], [14.655, 12.193, 12.795], [8.823, 12.403, 4.876], [0.603, 13.777, 6.324], [1.619, 12.309, 1.393], [13.15, 3.969, 10.947], [2.496, 5.492, 15.068], [6.434, 3.451, 5.724], [3.848, 4.341, 5.092], [2.05, 8.546, 2.032], [7.587, 2.453, 11.983], [4.158, 13.8, 3.624], [12.911, 10.356, 5.825], [7.406, 7.383, 5.632], [2.275, 2.432, 7.663], [4.858, 2.88, 12.801], [13.862, 14.391, 14.522], [0.727, 7.868, 11.713], [1.427, 4.64, 10.967], [9.053, 9.989, 11.294], [13.055, 2.506, 13.359], [14.06, 12.337, 1.148], [1.982, 10.687, 10.19], [8.711, 7.971, 13.169], [10.955, 7.316, 7.918], [10.65, 11.998, 14.827], [3.764, 8.96, 13.734], [9.045, 10.937, 7.371], [14.338, 1.768, 5.289], [7.017, 13.829, 8.86], [13.051, 14.349, 4.75], [6.62, 14.943, 4.799], [3.526, 11.961, 8.277], [7.324, 14.951, 12.754], [15.033, 9.638, 3.732], [3.536, 8.471, 5.424], [5.779, 1.286, 0.101], [12.869, 8.645, 13.363], [13.702, 12.17, 8.462], [4.892, 10.76, 2.113], [0.34, 5.475, 4.177], [6.69, 6.535, 11.725], [10.126, 13.408, 10.425], [11.456, 11.854, 3.883], [14.926, 8.472, 7.605], [7.269, 6.954, 9.049], [11.08, 6.162, 14.17], [1.862, 1.555, 1.248], [5.764, 9.373, 8.964], [10.931, 9.358, 0.645], [1.849, 3.03, 13.987], [10.531, 4.942, 11.04], [2.146, 0.245, 4.494], [11.057, 0.593, 11.761], [9.525, 4.11, 8.523], [4.195, 4.74, 10.469], [9.815, 15.182, 14.182], [4.692, 11.602, 12.429], [8.69, 4.685, 15.135], [12.767, 0.864, 8.884], [15.125, 13.589, 10.456], [9.039, 1.125, 6.24], [4.977, 2.298, 8.525], [2.382, 14.915, 12.8], [5.462, 6.785, 2.007], [10.89, 0.589, 3.463], [8.763, 14.145, 2.275], [1.968, 11.327, 6.043], [8.226, 1.502, 8.966], [13.648, 8.302, 10.134], [4.545, 2.702, 2.184], [3.331, 6.265, 7.077], [13.437, 4.793, 15.077], [8.586, 9.456, 2.182], [6.316, 12.904, 0.918], [11.407, 4.332, 3.896], [11.573, 6.979, 3.078], [7.371, 3.327, 3.052], [3.125, 8.143, 9.937]]}}, "run_times": ["melt and quench on a learned NEP in LAMMPS, and an anneal on PET-MAD-S 1.6, 6 runs (97 to 104 atoms): 665 to 1,443 s each on 4 vCPUs (AMD EPYC, Intel Xeon).", "r²SCAN+rVV10 relaxation in VASP, 6 runs (97 to 104 atoms): 976 to 2,366 s each on 16 vCPUs (AMD EPYC, Intel Xeon).", "a step, with no result, 4 runs: 66 to 5,500 s each on 16 vCPUs (AMD EPYC, Intel Xeon).", "r²SCAN+rVV10 elastic constants in VASP, 6 runs (97 to 104 atoms): 905 to 1,941 s each on 16 vCPUs (AMD EPYC, Intel Xeon).", "HSE06 levels in VASP, 4 runs (97 to 104 atoms): 171 to 263 s each on 16 vCPUs (AMD EPYC, Intel Xeon).", "r²SCAN optical spectrum in VASP, 4 runs (97 to 104 atoms): 483 to 553 s each on 16 vCPUs (Intel Xeon)."]}